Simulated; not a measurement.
{"material": "amorphous Zr₉₂La₈ oxynitride with 12% N", "nominal_atomic_percent": {"La": 2.81, "N": 7.79, "O": 57.11, "Zr": 32.29}, "how_its_cells_were_made": "The learned potential PET-MAD-S 1.6 cooled 6 melts of about 99 atoms (starting temperature 3700 to 4200 K) at 82 to 93 K/ps, with its pressure corrected to DFT's, to 45% of their starting temperature, and then to 300 K in a few ps. VASP, in r²SCAN+rVV10 without spin, then relaxed each glass's atoms and volume at 0 K. Springs kept the hot anions from pairing. So fast a quench leaves more disorder than a real glass has, and the composition may really crystallise or unmix.", "cell": "Number 2 of 6. One cell's values scatter about the glass's.", "atoms_in_the_cell": {"La": 2, "N": 8, "O": 57, "Zr": 33}, "structure": {"method": "A learned potential's quench, last relaxed in r²SCAN+rVV10 by our DFT code.", "cubic_cell_side_angstrom": 10.833, "positions_angstrom": {"La": [[5.73, 1.49, 7.79], [9.22, 9.88, 5.78]], "N": [[2.39, 7.26, 9.97], [5.71, 1.59, 3.93], [0.06, 7.98, 5.79], [1.89, 1.56, 3.59], [5.6, 8.84, 4.32], [10.41, 3.8, 9.37], [5.64, 5.25, 4.26], [6.6, 3.23, 0.96]], "O": [[3.81, 5.11, 6.59], [9.66, 1.03, 8.68], [7.58, 2.76, 9.2], [5.57, 7.84, 9.04], [9.12, 1.53, 6.22], [9.62, 9.19, 3.58], [7.03, 0.08, 9.47], [6.81, 8.68, 1.97], [4.74, 10.26, 8.2], [3.87, 10.6, 2.82], [1.53, 2.04, 0.81], [1.68, 9.45, 4.11], [4.49, 8.51, 0.39], [4.58, 5.43, 10.55], [5.98, 0.28, 1.04], [3.82, 3.37, 3.88], [8.16, 6.16, 4.73], [3.86, 2.92, 1.4], [7.83, 0.06, 3.68], [3.67, 10.08, 5.54], [1.77, 4.02, 5.1], [8.48, 10.4, 0.62], [3.62, 2.13, 6.45], [10.37, 7.79, 1.5], [2.8, 7.29, 4.9], [0.1, 3.56, 2.81], [3.56, 7.9, 7.39], [0.03, 9.91, 9.68], [9.75, 1.41, 3.77], [9.26, 1.88, 1.07], [2.02, 9.79, 8.13], [2.73, 5.43, 2.62], [6.41, 7.31, 6.5], [4.87, 2.89, 9.46], [2.24, 1.99, 8.88], [8.6, 5.67, 7.28], [7.74, 5.74, 10.0], [7.83, 6.19, 2.2], [2.48, 10.13, 10.81], [9.75, 4.0, 5.23], [1.64, 4.55, 0.35], [6.7, 10.69, 6.27], [9.7, 4.96, 1.13], [0.58, 10.75, 6.35], [4.63, 7.1, 2.61], [7.68, 3.47, 3.52], [7.1, 3.17, 6.39], [10.46, 7.05, 9.92], [6.01, 5.31, 8.09], [7.96, 8.24, 10.2], [8.51, 8.79, 7.79], [2.13, 8.05, 1.96], [10.68, 6.11, 3.88], [0.45, 10.21, 1.68], [0.54, 2.5, 6.99], [2.75, 4.64, 8.83], [0.79, 5.43, 7.32]], "Zr": [[6.3, 4.3, 10.11], [5.4, 9.16, 6.45], [7.42, 7.09, 8.42], [3.56, 9.07, 9.31], [5.64, 3.39, 2.84], [2.16, 0.33, 1.76], [9.22, 4.83, 3.21], [7.76, 1.89, 4.75], [0.82, 5.54, 9.35], [10.22, 6.05, 5.96], [6.53, 7.11, 3.51], [3.42, 6.64, 0.97], [1.84, 8.98, 6.21], [3.08, 3.15, 10.34], [0.23, 2.43, 4.87], [0.87, 0.61, 8.25], [0.39, 8.02, 3.44], [6.82, 5.17, 6.04], [4.15, 6.18, 8.35], [9.23, 2.92, 7.85], [10.6, 3.27, 0.5], [3.67, 1.29, 4.62], [3.57, 8.64, 3.6], [0.9, 8.55, 0.12], [9.49, 10.83, 2.33], [2.31, 3.58, 7.07], [3.55, 5.39, 4.58], [8.9, 6.74, 0.57], [2.16, 3.48, 2.55], [8.89, 10.01, 9.37], [6.31, 9.27, 0.14], [7.44, 1.55, 0.17], [6.02, 10.47, 3.02]]}}, "density": {"method": "The volume that VASP's r²SCAN+rVV10 gave after the learned potential's quench.", "known_error": "It was 4% from the measured density (root mean square) in 45 oxide glasses and dense films.", "g_per_cm3": 5.63}, "thermal_conductivity": {"method": "Calculated by the harmonic theory of Allen and Feldman, in r²SCAN+rVV10 without spin, by our plane-wave PAW DFT code. That relaxed the cell's atoms again at its volume, to 0.003 eV/Å, and found its force constants by perturbation theory, at 500 eV and Γ. They were interpolated to 4×4×4 wavevectors, with the long-ranged forces of the Born charges. A mode's diffusivity sums its couplings to the others by the heat flux, and we gave that sum's delta function a Gaussian's standard deviation of 1.1 meV, which is four spacings of the lower half of the modes. The modes have Bose–Einstein statistics, and the structure is frozen at every temperature. Anharmonicity, the long free paths of sound waves, any electrons' heat and a film's interfaces are left out.", "known_error": "It usually reads low, and it failed its check on films. For about 55 bulk oxide glasses at room temperature, it gave a median 0.8 of the measured value, and 0.65 to 1.1 for eight in ten. About a quarter of those were measured as diffusivities, which we multiplied by our own heat capacities. For 19 oxide and nitride films the median was 0.8 too, but that range was 0.5 to 1.6, and it predicted the changes between one laboratory's films no better than assuming none. In–Zn and In–Ga–Zn oxides read 0.45 to 0.75, and no oxide of Hf or Zr could be checked. Other temperatures are nearly unchecked, and the cold values can be much lower still, as Si₃N₄'s was at 100 K.", "at_300_k_w_per_m_k": 1.02, "along_x_y_and_z_at_300_k_w_per_m_k": [1.01, 0.999, 1.06], "by_temperature_w_per_m_k": {"100 K": 0.49, "150 K": 0.7, "200 K": 0.848, "250 K": 0.95, "300 K": 1.02, "400 K": 1.11, "500 K": 1.16, "600 K": 1.18}}, "dielectric_response": {"method": "Perturbation theory in r²SCAN+rVV10 by our DFT code, on a shifted 2×2×2 mesh, with the ions' part from the harmonic modes at Γ. One soft mode can dominate that part in a cell.", "known_error": "These weren't themselves checked against measurements. In 356 oxide cells both constants were a median 2% above those of a method in VASP, whose static constant erred by about 25% against measured oxides. That one was 1.6 to 1.8 times too high for five of nine films with much La or Zr, and only 0.4 to 0.6 of the four highest measured constants, those of Nb₂O₅, SrTa₂O₆, LaLuO₃ and a bismuth borate.", "electronic_dielectric_constant": 5.2, "static_dielectric_constant": 27.4, "mean_born_charges_e": {"La": 4.47, "N": -3.34, "O": -2.68, "Zr": 5.17}}, "run_times": ["r²SCAN+rVV10 relaxation, perturbation theory with a field and Allen–Feldman sums in our DFT code (100 atoms): 554 s on 16 vCPUs (AMD EPYC)."]}